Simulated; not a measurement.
{"formula": "Na3La2(BO3)3", "space_group": "Amm2", "property": "piezoelectric response", "method": {"name": "r²SCAN, from the Berry phases and stresses of strained cells, the Born charges and the vibrations at Γ, at 0 K", "program": "dft", "known_error": "In our tests of r²SCAN on three crystals like wurtzite, d₃₃ was 2 to 20% from the measured one, and a soft crystal's coefficients, or those whose electrons' and atoms' parts largely cancel, can be much further off."}, "notes": ["The coefficients are the independent ones of one domain, in Voigt's notation, with x along a and y in the plane of a and b. e is for a held strain, and d for a free crystal. Both change sign in the inverted crystal.", "The remaining notes are on the crystal's structure and ground state.", "The gap in r²SCAN is typically 20 to 30% too narrow, by our tests."], "structure": {"cell": {"a": 5.145, "b": 11.321, "c": 7.293}, "sites": [["Na", "2a", 0, 0, 0], ["Na", "2a", 0, 0, 0.4152], ["Na", "2b", 0.5, 0, 0.664], ["La", "4e", 0.5, 0.2128, 0.2892], ["B", "2b", 0.5, 0, 0.0614], ["B", "4d", 0, 0.215, 0.6118], ["O", "2b", 0.5, 0, 0.252], ["O", "4d", 0, 0.1744, 0.1923], ["O", "4e", 0.5, 0.1048, 0.9691], ["O", "8f", 0.233, 0.1586, 0.5774]], "relaxed_in": "r²SCAN", "starting_structure": "a calculated one from the Materials Project"}, "values": {"largest_longitudinal_e_C_per_m2": null, "largest_longitudinal_d_pC_per_N": null, "largest_shear_d_pC_per_N": null, "size_of_hydrostatic_d_pC_per_N": null, "largest_longitudinal_g_mV_m_per_N": null, "largest_thickness_coupling_k2_percent": null, "largest_shear_thickness_coupling_k2_percent": null, "largest_clamped_film_e31f_C_per_m2": null, "largest_harvesting_figure_GPa": null, "e_C_per_m2": null, "d_pC_per_N": null}, "ground_state": {"method": "r²SCAN", "program": "dft", "energy_above_hull_meV_per_atom": 0, "magnetic_order": "none"}, "notes_on_the_results": {"notes": ["No reliable coefficients were found. With the atoms free, the lowest eigenvalue of the elastic constants, which counts a shear's constant twice, is −99.6 GPa, and still −49.4 GPa with the vibrations and strains stiffened by their likely error, so in this method the structure is mechanically unstable. The lowest eigenvalue belongs to the strain ε₆, with x along a and y in the plane of a and b. What the strained cells gave in r²SCAN follows. Those numbers are for a cell that is held in this shape, and don't count as results. Elastic constants, with the atoms free and no field: C₁₁ = 188, C₁₂ = 47.6, C₁₃ = 49.7, C₂₂ = 210, C₂₃ = 55.2, C₃₃ = 111, C₄₄ = 46.5, C₅₅ = 33.6 and C₆₆ = −49.8 GPa. Piezoelectric stress coefficients, with x along a and y in the plane of a and b: e₁₅ = 0.56, e₂₄ = −0.03, e₃₁ = 0.00, e₃₂ = 0.22 and e₃₃ = 0.54 C/m²."]}, "run_times": {"this_property": ["r²SCAN DFPT Γ-point phonons, permittivity and Born charges with their ground state (17 atoms, 48 k-points, further k-points of its own for the field's response): 33 s on 16 vCPUs (AMD EPYC).", "r²SCAN single point with Berry-phase polarisation, 7 runs (17 atoms, 80 k-points): 15 to 21 s each on 4 vCPUs (AMD EPYC), summing to 2.2 min.", "Together these used 17 vCPU-minutes."]}}